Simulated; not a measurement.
{"series": "Metals at charge +1 in amorphous La₂Si₂O₇", "what_changes": "the metal", "about": "These values are gathered from the members' own records, and the series may have further members that aren't given here. A pair of members is compared in the methods that have both. The methods disagree on it if two put it in opposite orders, each by more than any stated margin, and it's otherwise too close to tell if one is within that margin. Signs are counted likewise. A percentage is null where the mean size is within the margin. Agreement between methods doesn't show that they're right.", "quantities": [{"quantity": "the barrier to moving 10 Å from the lowest site, in eV", "methods_and_checks": ["Plane-wave PAW DFT, at Γ, as means over one to four periodic amorphous cells. The cells were quenched by a learned potential, or built by bond switching with an assumed chemistry and annealed by one, and then relaxed by DFT. r²SCAN found the structures. The other methods are single points at its lowest sites and its one or two highest tops, and may themselves prefer others. DD-PBE0 is PBE0 with 1/ε∞ of exact exchange. The guest is one added atom, and a charge is the whole cell's. The barriers missed their check, as singly charged ions' barriers in SiO₂ and As₂Se₃ were about a quarter too low, and most other films and charges are unchecked. Cells scatter by about 20%, and barriers over 2.8 eV are usually too high, as lower chains are missed."], "members": [{"member": "Li", "r²SCAN": 1.39, "r²SCAN+rVV10": 1.39, "HSE06": 1.38, "DD-PBE0": 1.39}, {"member": "Na", "r²SCAN": 1.89, "r²SCAN+rVV10": 1.9, "HSE06": 1.88, "DD-PBE0": 1.89}, {"member": "Al", "note": "Some have doubts on their state or path.", "r²SCAN": 4.17, "r²SCAN+rVV10": 4.16, "PBEsol": 3.71, "HSE06": 4.18, "DD-PBE0": 4.22}, {"member": "K", "note": "Some have doubts on their state or path.", "r²SCAN": 2.13, "r²SCAN+rVV10": 2.14, "PBEsol": 1.67, "HSE06": 1.97}, {"member": "Ni", "note": "Some have doubts on their state or path.", "r²SCAN": 2.1, "r²SCAN+rVV10": 2.1, "PBEsol": 2.02, "DD-PBE0": 2.32}, {"member": "Cu", "r²SCAN+rVV10": 1.77, "HSE06": 1.71, "DD-PBE0": 1.7}, {"member": "Rb", "note": "Some have doubts on their state or path.", "r²SCAN": 2.11, "r²SCAN+rVV10": 2.14, "PBEsol": 1.91, "HSE06": 2.05, "DD-PBE0": 2.05}, {"member": "Rh", "r²SCAN+rVV10": 2.69, "PBEsol": 2.32, "HSE06": 2.56, "DD-PBE0": 2.57}, {"member": "Ag", "note": "Some have doubts on their state or path.", "r²SCAN": 1.79, "r²SCAN+rVV10": 1.81, "PBEsol": 1.58, "HSE06": 1.72, "DD-PBE0": 1.72}, {"member": "In", "note": "Some have doubts on their state or path.", "r²SCAN": 2.98, "r²SCAN+rVV10": 3.0, "HSE06": 2.85, "DD-PBE0": 2.91}, {"member": "Cs", "note": "Some have doubts on their state or path.", "r²SCAN+rVV10": 3.2, "PBEsol": 2.87, "HSE06": 3.25}, {"member": "Ir", "note": "Some have doubts on their state or path.", "r²SCAN": 3.15, "r²SCAN+rVV10": 3.19, "PBEsol": 3.01, "HSE06": 3.08}, {"member": "Au", "note": "Some have doubts on their state or path.", "r²SCAN": 2.47, "r²SCAN+rVV10": 2.49, "PBEsol": 2.03, "HSE06": 2.36, "DD-PBE0": 2.37}, {"member": "Tl", "r²SCAN": 2.36, "r²SCAN+rVV10": 2.38, "PBEsol": 2.05}, {"member": "Bi", "note": "Some have doubts on their state or path.", "r²SCAN": 3.11, "PBEsol": 2.77, "HSE06": 3.15, "DD-PBE0": 3.18}]}]}